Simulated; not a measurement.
{"formula": "RbCo2Se3", "space_group": "Cmcm", "property": "orbital make-up of the electronic states", "method": {"name": "r²SCAN, with Löwdin's projections of the states", "program": "our DFT code", "known_error": "In our tests on 61 crystals, our DFT code and VASP agreed within 0.05 eV on a centre and 1 point on a share nine times in ten, but another choice of orbitals often changes a share by 10 to 60% of itself, and typically moves a centre by 0.1 eV, or by 0.3 for an early metal's d and 0.7 for a metal's p."}, "notes": ["Our DFT code projects the states on free atoms' orbitals, made orthogonal by Löwdin's method, and our own script averages over energy, so counts and shares are approximate.", "A shell's centre is the mean energy of the middle 80% of its filled states, over all its element's atoms, and its marks are the means around their 10% and 90% points. Its count includes its share of the bonds, so a formally empty shell has one too.", "Energies are from the Fermi level, and states are counted down to −12 eV, or −17 for Rb 4p and Se 4p. A shell may have gaps between its marks, so its centre is a mean and needn't be a level. Weight in a distant band can pull a mark far out, and the centre too.", "Densities of states are of both spins, and are converged to about 5%, except beside narrow peaks and in dips. Those at the Fermi level are averaged over about 0.1 eV, so beside a steep edge they take in its tail.", "The empty d shell of Rb isn't projected on, though those of Ca, Sr and Ba are. So the other atoms' figures take in part of that weight, and can read up to about a fifth higher than they would beside one of those three.", "The rest of the states lies in shells that aren't named, such as most elements' outer s, or in no orbital, as between the atoms. Most metals' empty p shells aren't projected on, so their neighbours' counts and shares take in part of that weight.", "These states are calculated without spin–orbit coupling, which would split Rb 4p and Se 4p.", "The remaining notes are on the crystal's structure and ground state.", "r²SCAN can give a metal moments that are too large, or that the real one lacks, and can choose the wrong order."], "caution": "The crystal's structure or ground state is in some doubt; see the notes after the results.", "values": {"filled_shells": {"Rb 4p": {"electrons_per_atom": 6.0, "centre_eV": -11.33, "lower_mark_eV": -11.4, "upper_mark_eV": -11.3}, "Co 3d": {"electrons_per_atom": 7.5, "centre_eV": -3.12, "lower_mark_eV": -5.1, "upper_mark_eV": -1.0}, "Se 4p": {"electrons_per_atom": 4.7, "centre_eV": -3.18, "lower_mark_eV": -5.4, "upper_mark_eV": -1.0}}, "states_at_the_fermi_level_per_eV_per_atom": 0.18, "mean_states_per_eV_per_atom_in_ranges_from_the_fermi_level": {"−1.5 to 0 eV": 0.66, "−0.3 to 0 eV": 0.17, "0 to 0.3 eV": 0.63, "0 to 1.5 eV": 0.75}, "shares_at_the_fermi_level_percent": {"Co 3d": 58, "Se 4p": 39, "the rest": 2}, "states_at_the_fermi_level_per_eV_per_atom_of_its_element": {"Co 3d": 0.32, "Se 4p": 0.14}}, "structure": {"cell": {"a": 9.618, "b": 11.988, "c": 5.44}, "sites": [["Rb", "4c", 0, 0.1687, 0.25], ["Co", "8e", 0.3555, 0, 0], ["Se", "4c", 0, 0.6147, 0.25], ["Se", "8g", 0.2258, 0.8835, 0.25]], "relaxed_in": "r²SCAN", "starting_structure": "a calculated one from the Open Quantum Materials Database"}, "ground_state": {"method": "r²SCAN", "program": "our DFT code", "energy_above_hull_meV_per_atom": 32, "magnetic_order": "antiferromagnetic"}, "notes_on_the_results": {"notes": ["Within 1.5 eV of the Fermi level the density of states, per eV and atom and averaged over about 0.1 eV, is highest (1.39) at −0.85 eV. It stays above half of that from −1.93 to −0.78 eV, which reaches beyond those 1.5 eV. Within 1.5 eV of the Fermi level it is lowest (0.16) at −0.05 eV.", "The remaining notes are on the crystal's structure and ground state.", "The ground state's bands, in r²SCAN, touch or overlap only slightly, and that functional can close a real gap."]}, "run_times": {"this_property": ["Our DFT code, r²SCAN single point with density of states (12 atoms, 175 k-points, 972-point k-mesh for the density of states, spin-polarised): 3.9 min on 16 vCPUs (Intel Xeon)."]}}